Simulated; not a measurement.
{"formula": "Na2BiNpSe4", "space_group": "P2/m", "property": "magnetic ground state among collinear orders", "method": {"name": "r²SCAN+rVV10", "program": "dft", "known_error": "On compounds of Ce, Yb and the actinides in our tests, it told rightly whether a magnet has a net moment or is an antiferromagnet in 29 of 41, and gave moments to 30 of 43 that have no magnetic order."}, "notes": ["The moments are spins alone, and a site's is that within a sphere whose radius is about 0.4 of its atom's shortest bond.", "The values with spin–orbit coupling rest on a further run, with no atom moved and the spins started along c. All the others leave it out. A small change in an actinide's spin doesn't show that the coupling matters little.", "A partly filled 5f shell has several states in r²SCAN, and a calculation can end in one that is up to 0.1 eV per atom above the lowest, with another gap and another ranking of the magnetic orders.", "The moments on neptunium are the spins alone, without the orbital moment, which opposes the spin and is usually as large or larger. The real moments on neptunium, and their order, may be quite different, or they may vanish.", "r²SCAN puts the filled 5f levels of neptunium too high and the empty ones too low, so the real gap may be much wider than r²SCAN's.", "The ground state's two gaps alone don't show whether spin–orbit coupling has inverted the bands.", "With spin–orbit coupling a gap in r²SCAN+rVV10 is usually too narrow, unless the bands are inverted, so it needn't be nearer the real one than the gap without."], "caution": "Some of these results are doubtful; see the notes after them.", "structure": {"cell": {"a": 7.292, "b": 4.213, "c": 7.335, "beta": 109.44}, "sites": [["Na", "1a", 0, 0, 0], ["Na", "1e", 0.5, 0.5, 0], ["Bi", "1f", 0, 0.5, 0.5], ["Np", "1g", 0.5, 0, 0.5], ["Se", "2m", 0.2475, 0, 0.7414], ["Se", "2n", 0.2536, 0.5, 0.2592]], "relaxed_in": "r²SCAN+rVV10", "starting_structure": "a calculated one from the Alexandria database"}, "values": {"magnetic_order": "antiferromagnetic", "kind_of_order_is_decided_in_this_method": false, "net_moment_μB_per_formula_unit": 0.0, "site_moments_μB": {"Np": [3.74, -3.74]}, "with_spin_orbit": {"sizes_of_spin_moments_μB": {"Np": 3.58}}, "without_it_on_the_same_k_points": {"sizes_of_spin_moments_μB": {"Np": 3.74}}, "list_of_orders": [{"order": "spins opposed in half of the Np–Np pairs at 4.21 Å, all at 7.29 Å and none at 7.34 Å", "energy_meV_per_magnetic_atom": -23}, {"order": "the ground state's order (spins opposed in none of the Np–Np pairs at 4.21 Å, all at 7.29 Å and none at 7.34 Å)", "energy_meV_per_magnetic_atom": -2.8}, {"order": "spins opposed in none of the Np–Np pairs at 4.21 Å, all at 7.29 Å and all at 7.34 Å", "energy_meV_per_magnetic_atom": -2.4}, {"order": "spins opposed in none of the Np–Np pairs at 4.21 Å, none at 7.29 Å and all at 7.34 Å", "energy_meV_per_magnetic_atom": -0.9}, {"order": "parallel spins", "energy_meV_per_magnetic_atom": 0}, {"order": "spins opposed in all of the Np–Np pairs at 4.21 Å, none at 7.29 Å and all at 7.34 Å", "energy_meV_per_magnetic_atom": 6.1}]}, "ground_state": {"method": "r²SCAN+rVV10", "program": "dft", "energy_above_hull_meV_per_atom": 5}, "notes_on_the_results": {"notes": ["By their coarse meshes of k-points, the list's energies can be several meV off.", "The magnetic order is undecided, since the lowest states are too close to rank with confidence. One of them has a net moment of 4.0 μB per formula unit, and the values are for another. Spins are parallel out to 4.21 Å, and opposed in all of the Np–Np pairs at 7.29 Å and in none at 7.34 Å. The spins form alternating (100) layers, 6.9 Å apart.", "This is the lowest state found from nine collinear starts. The list's distances and energies, per Np, are from rougher runs with fewer k-points, on the structure relaxed from parallel spins. With the full k-points, and relaxed only where that promised a gain, this state lies 0.4 meV per Np below parallel spins. Relaxing this order promised next to no gain, so its structure is the one to which the parallel start relaxed. The order that is lowest in the list ends 7.3 meV per Np above this one. The list leaves out further states, from +7.5 up.", "The list's differences are far larger than the final runs', so its states probably have other fillings of the orbitals, and those differences aren't couplings of the spins."]}}